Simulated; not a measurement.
{"material": "Im-3m Cs(110) on Cmcm CaTi₂O₄(001)", "family": "joints between two conductors", "design": {"substrate": "CaTi2O4", "film": "Cs", "fit": 1}, "method": "One abrupt interface between two stoichiometric slabs in vacuum, at 0 K, with the film strained to the substrate. Indices are on the axes of each space group's standard setting. Each crystal was relaxed beforehand in r²SCAN+rVV10 in VASP. The learned potential PET-MAD ranked its faces and endings, and with D3 chose the arrangement, and but for magnetic metals and some other magnets set the film's thinning and inner displacements and each slab's far face, which DFT holds as they are. r²SCAN+rVV10 in our DFT code (PAW, 480 eV, dipole correction) relaxed up to 6 Å on each side of the interface, and the same atoms of each slab alone, for up to three pairs of endings. The values are those of the pair with the highest work of separation less the cost of its two cuts, which is the potential's less what the bare slabs gain in DFT.", "check_against_measurements": {"summary": "The works were compared with published values for 30 pairs. The 6 pairs of solid elements, whose values rest on estimated surface energies, were 0.27 J/m² off (root mean square), but the 24 of a metal on a carbide, nitride or boride, mostly measured as liquid drops and then raised by 28% (the median by which the solid metals' calculated surface energies exceed their liquids' measured surface tensions), were 1.3 J/m² too high on average, and their differences hardly beat predicting none (1.15 against 1.26 J/m²). The work functions of 41 faces, nearly all of elements, were 0.31 eV off, and 0.11 eV too low on average. Works between other compounds, and the distance, are unchecked. About a fifth of the library was added after this comparison: most of its magnets, ordered alloys and semimetals, every crystal of over 24 atoms, and those with Pr, Nd or a noble gas.", "properties": {"work of separation": {"bar": "missed, with an error in a change of 1.18 J/m², against a bar of 0.45 and 1.44 for predicting no change", "least_change_taken_as_resolved": "1.45 J/m²"}, "contact potential": {"bar": "missed, with an error in a change of 0.41 eV, against a bar of 0.30 and 0.82 for predicting no change", "least_change_taken_as_resolved": "0.45 eV"}}}, "warnings": ["Nothing tests how far the two crystals would react in time, or whether this interface could be grown. Other faces, endings or oxygen contents can give very different values."], "caution": "Some of these results are doubtful; see the notes after them.", "substrate": {"formula": "CaTi2O4", "space_group": "Cmcm", "lattice_lengths_A": [3.07, 9.7, 10.027], "face": "(001)", "cells_in_the_ending": 1, "outer_planes_before_relaxing": "O, Ti at 0.4 Å, O at 1.1 Å, Ti at 1.7 Å", "on_the_relaxed_bare_face": "each element's outermost atom lies at a depth of 0.0 Å for O, 0.6 Å for Ti and 3.6 Å for Ca", "bare_work_function_eV": 2.86}, "film": {"formula": "Cs", "space_group": "Im-3m", "lattice_lengths_A": [6.161, 6.161, 6.161], "face": "(110)", "cells_in_the_ending": 1, "outer_planes_before_relaxing": "Cs, Cs at 4.4 Å", "note": "The lattice lengths are the unstrained crystal's, and the bare levels the strained film's.", "bare_work_function_eV": 2.14}, "fit": "4 cells of Cs(110) on 7 of CaTi₂O₄(001), with [1-1-1] along [1-10], in 104.2 Å² and 159 atoms; the film is strained by +1.9% and −4.7% in the plane and +1.4% along its normal", "values": {"work_of_separation_J_per_m2": 0.58, "shortest_distance_across_A": 2.77, "contact_potential_eV": -0.72}, "standard_errors": {}, "definitions": {"work_of_separation_J_per_m2": "The energy to part the interface into two relaxed slabs, with the film still strained.", "shortest_distance_across_A": "The shortest distance between an atom of the substrate and one of the film.", "contact_potential_eV": "The film's work function less the substrate's, on the bare faces that join."}, "search": ["the learned potential PET-MAD, with D3's dispersion, relaxed 32 placings of 2 pairs of endings, and has a work of separation of 0.54 J/m² for this one", "CaTi₂O₄ ends, before relaxing and in one cell of its face, in O, Ti at 0.4 Å, O at 1.1 Å, Ti at 1.7 Å"], "other_endings": ["in the same DFT with CaTi₂O₄ ending in CaO, O at 1.4 Å, Ti at 1.9 Å, O at 2.5 Å, which ranks 0.07 J/m² behind: contact potential −0.55 eV and work of separation 0.48 J/m², with a bare work function of 2.69 eV for CaTi₂O₄ and Cs–O nearest across (its joined cell's furthest atom, of Cs, moved 0.81 Å)"], "bonding": "shortest distance across 2.77 Å (Cs–O, the film's atom first); contacts within 1.17 times their covalent radii and 0.7 Å of both atoms' shortest: Cs–O 7.7 per nm² at 2.77–3.61 Å", "structure": {"cell_A": [[-1.535, 4.85, 0.0], [-19.956, -4.85, 0.0], [0.0, 0.0, 38.4]], "symbols": "Ca O O Ti O Ti O Ca O O Ti O Ti O Ca O O Ti O Ti O Ca O O Ti O Ti O Ca O O Ti O Ti O Ca O O Ti O Ti O Ca O O Ti O Ti O Ca O O Ti O Ti O Ca O O Ti O Ti O Ca O O Ti O Ti O Ca O O Ti O Ti O Ca O O Ti O Ti O Ca O O Ti O Ti O Ca O O Ti O Ti O Ca O O Ti O Ti O Ca O O Ti O Ti O Ca O O Ti O Ti O Ca O O Ti O Ti O Ca O O Ti O Ti O Ca O O Ti O Ti O Ca O O Ti O Ti O Cs Cs Cs Cs Cs Cs Cs Cs Cs Cs Cs Cs", "substrate_atoms": 147, "positions_from_the_learned_potential_A": [[-15.35, 1.05, 7.1], [-13.81, -0.5, 7.07], [-15.35, -2.61, 8.33], [-13.81, -1.2, 8.78], [-18.42, -0.0, 9.48], [-15.35, -3.64, 10.12], [-13.81, -2.26, 10.52], [-15.35, -1.17, 11.95], [-16.89, 0.59, 11.95], [-13.82, -2.26, 13.38], [-15.35, -3.65, 13.81], [-18.42, 0.0, 14.45], [-13.82, -1.2, 15.1], [-15.35, -2.59, 15.52], [-15.35, 1.14, 16.9], [-13.82, -0.6, 16.95], [-15.35, -2.57, 18.29], [-13.81, -1.17, 18.88], [-18.42, 0.06, 19.44], [-15.36, -3.53, 19.86], [-13.84, -2.38, 20.56], [-12.28, 1.05, 7.1], [-10.74, -0.5, 7.07], [-12.28, -2.61, 8.33], [-10.74, -1.2, 8.78], [-15.35, -0.0, 9.48], [-13.81, 1.21, 10.12], [-10.74, -2.26, 10.52], [-12.28, -1.17, 11.95], [-13.82, 0.59, 11.95], [-10.75, -2.26, 13.38], [-13.82, 1.2, 13.81], [-15.35, 0.0, 14.45], [-10.75, -1.2, 15.1], [-12.28, -2.59, 15.52], [-12.28, 1.14, 16.9], [-10.75, -0.6, 16.95], [-12.29, -2.57, 18.3], [-10.76, -1.16, 18.86], [-15.35, 0.05, 19.47], [-13.82, 1.34, 19.9], [-10.74, -2.36, 20.51], [-9.21, 1.05, 7.1], [-7.67, -0.5, 7.07], [-10.74, 2.24, 8.33], [-7.67, -1.2, 8.78], [-12.28, -0.0, 9.48], [-10.74, 1.21, 10.12], [-9.21, 2.59, 10.52], [-9.21, -1.17, 11.95], [-10.75, 0.59, 11.95], [-9.21, 2.59, 13.38], [-10.75, 1.2, 13.81], [-12.28, 0.0, 14.45], [-7.68, -1.2, 15.1], [-10.75, 2.26, 15.52], [-9.21, 1.13, 16.9], [-7.68, -0.6, 16.95], [-10.74, 2.28, 18.29], [-7.67, -1.16, 18.88], [-12.29, 0.06, 19.45], [-10.75, 1.33, 19.86], [-9.23, 2.47, 20.58], [-6.14, 1.05, 7.1], [-4.6, -0.5, 7.07], [-7.67, 2.24, 8.33], [-6.14, 3.65, 8.78], [-9.21, -0.0, 9.48], [-7.67, 1.21, 10.12], [-6.14, 2.59, 10.52], [-6.14, -1.17, 11.95], [-7.68, 0.59, 11.95], [-6.14, 2.59, 13.38], [-7.68, 1.2, 13.81], [-9.21, 0.0, 14.45], [-6.14, 3.65, 15.1], [-7.68, 2.26, 15.52], [-6.14, 1.14, 16.91], [-4.61, -0.6, 16.95], [-7.68, 2.28, 18.31], [-6.14, 3.69, 18.86], [-9.22, 0.05, 19.46], [-7.68, 1.33, 19.9], [-6.14, 2.49, 20.52], [-3.07, 1.05, 7.1], [-3.07, 4.35, 7.07], [-4.6, 2.24, 8.33], [-3.07, 3.65, 8.78], [-6.14, -0.0, 9.48], [-4.6, 1.21, 10.12], [-3.07, 2.59, 10.52], [-4.61, 3.68, 11.95], [-4.61, 0.59, 11.95], [-3.07, 2.59, 13.38], [-4.61, 1.2, 13.81], [-6.14, 0.0, 14.45], [-3.07, 3.65, 15.1], [-4.61, 2.26, 15.52], [-3.07, 1.14, 16.9], [-3.07, 4.25, 16.95], [-4.6, 2.28, 18.3], [-3.07, 3.68, 18.87], [-6.14, 0.06, 19.45], [-4.6, 1.34, 19.88], [-3.06, 2.49, 20.55], [-19.95, -3.8, 7.1], [-19.95, -0.5, 7.07], [-1.53, 2.24, 8.33], [-19.95, -1.2, 8.78], [-3.07, -0.0, 9.48], [-1.53, 1.21, 10.12], [-19.95, -2.26, 10.52], [-1.54, 3.68, 11.95], [-1.54, 0.59, 11.95], [-19.96, -2.26, 13.38], [-1.54, 1.2, 13.81], [-3.07, 0.0, 14.45], [-19.96, -1.2, 15.1], [-1.54, 2.26, 15.52], [-19.96, -3.71, 16.9], [-19.96, -0.6, 16.95], [-1.53, 2.28, 18.29], [-19.95, -1.17, 18.87], [-3.07, 0.06, 19.44], [-1.55, 1.32, 19.86], [-19.97, -2.39, 20.55], [-16.88, -3.8, 7.1], [-16.88, -0.5, 7.07], [-18.42, -2.61, 8.33], [-16.88, -1.2, 8.78], [-21.49, -0.0, 9.48], [-18.42, -3.64, 10.12], [-16.88, -2.26, 10.52], [-18.42, -1.17, 11.95], [-18.42, -4.26, 11.95], [-16.89, -2.26, 13.38], [-18.42, -3.65, 13.81], [0.0, 0.0, 14.45], [-16.89, -1.2, 15.1], [-18.42, -2.59, 15.52], [-16.89, -3.72, 16.9], [-16.89, -0.6, 16.95], [-18.43, -2.57, 18.3], [-16.89, -1.16, 18.86], [-19.95, -4.8, 19.48], [-18.41, -3.5, 19.9], [-16.87, -2.36, 20.53], [-1.49, 4.22, 31.33], [-17.99, -3.05, 26.92], [-1.44, 3.85, 22.64], [-16.07, -0.63, 31.33], [-12.62, -3.05, 26.92], [-15.36, -1.09, 22.7], [-10.7, -0.63, 31.33], [-8.78, 1.8, 26.92], [-9.53, -1.11, 22.72], [-5.33, -0.63, 31.33], [-3.41, 1.8, 26.92], [-4.8, -1.07, 22.94]], "relaxed_positions_A": [[-15.35, 1.05, 7.1], [-13.81, -0.5, 7.07], [-15.35, -2.61, 8.33], [-13.81, -1.2, 8.78], [-18.42, -0.0, 9.48], [-15.35, -3.64, 10.12], [-13.81, -2.26, 10.52], [-15.35, -1.17, 11.95], [-16.89, 0.59, 11.95], [-13.82, -2.26, 13.38], [-15.35, -3.65, 13.81], [-18.42, 0.0, 14.45], [-13.82, -1.2, 15.1], [-15.35, -2.59, 15.52], [-15.35, 1.14, 16.92], [-13.81, -0.59, 16.94], [-15.33, -2.54, 18.33], [-13.79, -1.2, 18.85], [-18.49, 0.09, 19.37], [-15.36, -3.6, 19.9], [-13.81, -2.38, 20.58], [-12.28, 1.05, 7.1], [-10.74, -0.5, 7.07], [-12.28, -2.61, 8.33], [-10.74, -1.2, 8.78], [-15.35, -0.0, 9.48], [-13.81, 1.21, 10.12], [-10.74, -2.26, 10.52], [-12.28, -1.17, 11.95], [-13.82, 0.59, 11.95], [-10.75, -2.26, 13.38], [-13.82, 1.2, 13.81], [-15.35, 0.0, 14.45], [-10.75, -1.2, 15.1], [-12.28, -2.59, 15.52], [-12.28, 1.17, 16.93], [-10.76, -0.58, 16.93], [-12.3, -2.56, 18.29], [-10.8, -1.13, 18.84], [-15.3, 0.06, 19.42], [-13.81, 1.48, 20.02], [-10.77, -2.3, 20.55], [-9.21, 1.05, 7.1], [-7.67, -0.5, 7.07], [-10.74, 2.24, 8.33], [-7.67, -1.2, 8.78], [-12.28, -0.0, 9.48], [-10.74, 1.21, 10.12], [-9.21, 2.59, 10.52], [-9.21, -1.17, 11.95], [-10.75, 0.59, 11.95], [-9.21, 2.59, 13.38], [-10.75, 1.2, 13.81], [-12.28, 0.0, 14.45], [-7.68, -1.2, 15.1], [-10.75, 2.26, 15.52], [-9.21, 1.15, 16.95], [-7.67, -0.6, 16.95], [-10.75, 2.32, 18.33], [-7.62, -1.18, 18.88], [-12.34, 0.1, 19.39], [-10.77, 1.29, 19.9], [-9.21, 2.47, 20.54], [-6.14, 1.05, 7.1], [-4.6, -0.5, 7.07], [-7.67, 2.24, 8.33], [-6.14, 3.65, 8.78], [-9.21, -0.0, 9.48], [-7.67, 1.21, 10.12], [-6.14, 2.59, 10.52], [-6.14, -1.17, 11.95], [-7.68, 0.59, 11.95], [-6.14, 2.59, 13.38], [-7.68, 1.2, 13.81], [-9.21, 0.0, 14.45], [-6.14, 3.65, 15.1], [-7.68, 2.26, 15.52], [-6.14, 1.15, 16.92], [-4.62, -0.58, 16.94], [-7.66, 2.28, 18.31], [-6.2, 3.68, 18.84], [-9.2, 0.05, 19.4], [-7.66, 1.31, 19.97], [-6.12, 2.54, 20.53], [-3.07, 1.05, 7.1], [-3.07, 4.35, 7.07], [-4.6, 2.24, 8.33], [-3.07, 3.65, 8.78], [-6.14, -0.0, 9.48], [-4.6, 1.21, 10.12], [-3.07, 2.59, 10.52], [-4.61, 3.68, 11.95], [-4.61, 0.59, 11.95], [-3.07, 2.59, 13.38], [-4.61, 1.2, 13.81], [-6.14, 0.0, 14.45], [-3.07, 3.65, 15.1], [-4.61, 2.26, 15.52], [-3.07, 1.16, 16.95], [-3.06, 4.26, 16.94], [-4.63, 2.32, 18.32], [-3.03, 3.71, 18.86], [-6.12, 0.09, 19.43], [-4.6, 1.41, 19.96], [-3.08, 2.5, 20.52], [-19.95, -3.8, 7.1], [-19.95, -0.5, 7.07], [-1.53, 2.24, 8.33], [-19.95, -1.2, 8.78], [-3.07, -0.0, 9.48], [-1.53, 1.21, 10.12], [-19.95, -2.26, 10.52], [-1.54, 3.68, 11.95], [-1.54, 0.59, 11.95], [-19.96, -2.26, 13.38], [-1.54, 1.2, 13.81], [-3.07, 0.0, 14.45], [-19.96, -1.2, 15.1], [-1.54, 2.26, 15.52], [-19.95, -3.71, 16.91], [-19.95, -0.59, 16.94], [-1.5, 2.3, 18.32], [-19.97, -1.2, 18.85], [-3.11, 0.07, 19.36], [-1.53, 1.24, 19.91], [-19.94, -2.37, 20.59], [-16.88, -3.8, 7.1], [-16.88, -0.5, 7.07], [-18.42, -2.61, 8.33], [-16.88, -1.2, 8.78], [-21.49, -0.0, 9.48], [-18.42, -3.64, 10.12], [-16.88, -2.26, 10.52], [-18.42, -1.17, 11.95], [-18.42, -4.26, 11.95], [-16.89, -2.26, 13.38], [-18.42, -3.65, 13.81], [0.0, 0.0, 14.45], [-16.89, -1.2, 15.1], [-18.42, -2.59, 15.52], [-16.89, -3.68, 16.95], [-16.89, -0.58, 16.94], [-18.45, -2.55, 18.31], [-16.89, -1.12, 18.84], [-19.88, -4.78, 19.43], [-18.4, -3.34, 20.02], [-16.89, -2.32, 20.55], [-1.11, 3.81, 31.65], [-17.61, -3.47, 27.24], [-1.44, 3.61, 22.78], [-15.69, -1.04, 31.65], [-12.24, -3.47, 27.24], [-15.35, -1.25, 22.79], [-10.32, -1.04, 31.65], [-8.4, 1.38, 27.24], [-9.43, -1.33, 22.84], [-4.95, -1.04, 31.65], [-3.03, 1.38, 27.24], [-4.9, -1.25, 23.07]], "largest_force_eV_per_A": 0.122}, "notes_on_the_results": {"warnings": ["Relaxation hadn't settled in the joined cell (0.12 eV/Å)."]}, "run_times": ["structure search with the learned potential PET-MAD and D3 (159 atoms): 164 s on 16 vCPUs (AMD EPYC).", "r²SCAN+rVV10 relaxation of a slab in our DFT code, 7 runs (12 to 159 atoms): 61 to 5,852 s each on 16 vCPUs (Intel Xeon).", "r²SCAN+rVV10 single point of a slab in our DFT code, 5 runs (12 to 159 atoms): 64 to 2,591 s each on 16 vCPUs (AMD EPYC, Intel Xeon)."]}